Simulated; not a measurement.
{"property": "adsorption energy", "adsorbate": "Hf(NMe2)4", "adsorbate_name": "tetrakis(dimethylamido)hafnium", "adsorbate_formula": "C8H24HfN4", "surface": "a free sheet of graphene", "series": ["Adsorption of compounds of Hf on a free sheet of graphene, changing the ligands", "Adsorption of the compounds M(NMe2)4 on a free sheet of graphene, changing the central atom M", "Adsorption of Hf(NMe2)4 on layered materials, changing the material"], "definition": "The energy of the slab with one adsorbate, less those of the relaxed clean slab and the free adsorbate, so that a negative one means binding. It has no zero-point, thermal or spin–orbit term.", "method": "Plane-wave PAW DFT, with a dipole correction and Gaussian smearing of 0.2 eV, extrapolated to none. r²SCAN+rVV10 relaxed the slabs at a cutoff of 570 eV with a shifted 3×3 mesh. rev-vdW-DF2 and RPBE-D3 are self-consistent single points on those structures, at 510 eV. D3 is the dftd3 library's, with zero damping for RPBE. The free adsorbate is in a box, at Γ with 0.01 eV of smearing, relaxed from a conformer that the learned potential OrbMol chose. The DFT code's cutoffs are the middle of a smooth edge, and its single points have its search for lower electronic states. The slab's runs have no spin.", "slab": "The sheet has the bulk crystal's lattice, and one atom is held so that it can't drift. Its cell has 50 C, and one adsorbate on one side, which is 0.77 per nm².", "search": "The learned potential PET-MAD with D3 and another learned potential proposed poses from 240 starts and 48 further moves. DFT took a few steps in 7 trials, and went on to relax 3. The search was for the whole molecule, and didn't look for its reactions, whose products may lie much lower. Starts were put in contact, so a barrier may lie between the gas and a structure here.", "known_errors": "Against 9 measured energies of hydrocarbons, N₂ and CO on graphite or graphene, r²SCAN+rVV10 passed our check. It missed them by 0.01 eV on average (3% of their mean), and changes between like cases by 0.02 eV (7%). The other methods' errors in the energies were 6% in rev-vdW-DF2 and 6% in RPBE-D3. None of those adsorbates had Hf, so this case counts as unchecked. In 76 adsorptions of molecules on silicon and, less often, its oxide and nitride, mostly weak ones, the mean differences from our values corrected to CCSD(T) were 8% (0.05 eV) for r²SCAN+rVV10, 10% for rev-vdW-DF2, 12% for ωB97M-V, 15% for RPBE-D3 and 17% for HSE06-D3. In 70 random cases, two searches that were at least as thorough as this one differed by over 0.05 eV in five (by up to 1.2 eV, or about 50%), and in a sixth only one of them found a minimum with the molecule whole. So a lower structure is missed in a few per cent or more. In 25 cases, 1.3 to 2 times the area moved the energy by 0.02 eV on average (1%), and 0.19 at most. In 27 cases on nine crystalline faces, a slab half as thick again moved it by 0.01 eV on average (1%) and 0.08 at most, but on rutile TiO₂(110) the thickness moved it by up to 0.3 eV (12%).", "adsorption_energy_eV": {"r²SCAN+rVV10": -0.68, "rev-vdW-DF2": -0.63, "RPBE-D3": -0.67}, "agreement": "The 3 functionals agree on the sign. They span 0.05 eV, or 7% of r²SCAN+rVV10's value.", "log10_of_the_desorption_rate_per_s": {"about": "Only an estimate, which takes the binding energy for the barrier. Its prefactor of 1e16 per second is assumed, and could be off by two or three powers of ten. Each 0.1 eV of error in the energy is about another, and r²SCAN+rVV10 mostly binds too strongly, so the true rate is probably higher, and may lie outside the range. A reaction may come first.", "150 °C": {"r²SCAN+rVV10": 8, "range_over_the_functionals": [8, 8]}, "300 °C": {"r²SCAN+rVV10": 10, "range_over_the_functionals": [10, 10]}}, "in_r²SCAN+rVV10": {"geometry": {"about": "A bond here is a distance within 0.4 Å of the sum of two covalent radii, or 0.3 Å with H.", "binding": "No atom of it is within bonding distance of the surface, and it has no ordinary hydrogen bond.", "pair_that_comes_nearest_to_a_bond_ang": {"adsorbate H to surface C": 2.76}, "height_of_its_lowest_C_over_the_outermost_C_ang": 3.24, "its_most_changed_bonds_free_and_adsorbed_ang": {"Hf–N": [[2.034, 2.05], [2.034, 2.049], [2.035, 2.022], [2.034, 2.028]]}, "largest_move_in_the_slab_but_for_H_ang": {"C": 0.02}, "shortest_distance_to_its_periodic_images_ang": 4.85}, "parts_of_the_energy_eV": {"straining_the_slab": 0.0, "straining_the_adsorbate": 0.08, "between_its_periodic_images_without_the_slab": -0.01, "joining_the_two_in_those_shapes": -0.75}, "rVV10's_term_within_the_whole_eV": -0.53, "bader_charges_e": {"net_on_the_adsorbate's_atoms": 0.01}, "dipole_of_the_free_adsorbate_debye": 0.01, "work_function_clean_and_covered_eV": [4.27, 4.2], "other_relaxed_structures": [{"binding": "No atom of it is within bonding distance of the surface, and it has no ordinary hydrogen bond.", "energy_from_the_same_zero_eV": -0.65}], "structure": {"about": "In Å, from the slab's nearest atom, with z along the outward normal.", "cell_ang": [[12.274, 0.0, 0.0], [-6.137, 10.629, 0.0], [0.0, 0.0, 24.0]], "adsorbate": ["Hf -0.90 2.38 4.49", "C 0.55 1.82 7.15", "N -0.30 2.72 6.39", "C -0.62 3.91 7.15", "H 1.49 2.30 7.45", "H 0.06 1.47 8.07", "H 0.80 0.94 6.55", "H -1.17 3.66 8.07", "H -1.25 4.58 6.56", "H 0.28 4.46 7.45", "C 0.47 -0.25 3.50", "N 0.56 1.18 3.69", "C 1.93 1.63 3.59", "H 1.00 -0.81 4.29", "H -0.58 -0.58 3.51", "H 0.91 -0.57 2.55", "H 2.00 2.71 3.76", "H 2.36 1.42 2.61", "H 2.57 1.15 4.34", "C -3.54 0.93 5.63", "N -2.66 1.39 4.59", "C -3.16 1.10 3.26", "H -3.12 1.17 6.61", "H -3.68 -0.16 5.58", "H -4.54 1.38 5.56", "H -2.46 1.48 2.50", "H -3.27 0.02 3.08", "H -4.13 1.58 3.05", "C -2.45 4.91 3.52", "N -1.17 4.25 3.70", "C -0.07 5.19 3.56", "H -3.27 4.19 3.57", "H -2.62 5.68 4.29", "H -2.51 5.42 2.55", "H 0.89 4.69 3.70", "H -0.06 5.66 2.57", "H -0.13 5.99 4.31"], "nearest_atoms_of_the_slab": ["C 0.00 0.00 0.00", "C -2.46 4.25 0.00", "C 0.00 -1.42 0.01", "C -3.68 4.96 0.01", "C -2.46 2.83 0.00", "C -3.68 2.12 0.00", "C -1.23 2.12 0.00", "C 1.23 0.71 0.01", "C -1.23 4.96 0.01", "C -3.68 0.71 0.00", "C -1.23 0.71 0.00", "C -2.46 0.00 0.00", "C -1.23 6.38 0.01", "C 1.23 2.12 0.02", "C 0.00 4.25 0.02", "C 0.00 7.09 0.02", "C 1.23 4.96 0.03", "C 1.23 6.38 0.03", "C 2.45 2.83 0.03", "C -3.68 6.38 0.01", "C 2.45 0.00 0.02", "C 3.68 2.12 0.03", "C 3.68 0.71 0.02", "C 1.23 -2.13 0.01", "C -2.46 7.08 0.01", "C 2.45 -1.42 0.02", "C -4.91 2.83 0.01", "C -4.91 0.00 0.02"]}}, "orbital_levels_from_the_vacuum_eV": {"about": "An empty level within 1.2 eV of the vacuum is left out.", "r²SCAN+rVV10": {"free_adsorbate": {"highest_filled": -4.74}}}, "runs_below": "They are those on the slab with its adsorbate, and any that ran out of memory. The references' had like inputs, and are left out with their warnings. The first steps were stopped after six on purpose, which the DFT code can call a failure.", "run_times": ["run in the DFT code that needed more memory: 73 s on 8 vCPUs (AMD EPYC).", "relaxations with a learned potential, and not DFT (87 atoms): 23 s on one shared H100.", "search for poses with the learned potential PET-MAD-S 1.6.0 and D3 (87 atoms): 1,802 s on 16 vCPUs (AMD EPYC).", "r²SCAN+rVV10 first steps from several poses in the DFT code, 2 runs (87 atoms): 384 to 802 s each on 8 vCPUs (AMD EPYC).", "r²SCAN+rVV10 relaxation, 3 runs (87 atoms): 66 to 439 s each on 8 vCPUs (AMD EPYC).", "r²SCAN+rVV10 single point, 2 runs (87 atoms): 136 to 238 s each on 8 vCPUs (AMD EPYC).", "rev-vdW-DF2 and RPBE single points (87 atoms): 66 s on 8 vCPUs (AMD EPYC)."]}